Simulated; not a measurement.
{"formula": "NaBiPd2F8", "space_group": "I422", "property": "electric field gradients and quadrupole couplings", "method": {"name": "r²SCAN", "program": "dft", "known_error": "In our tests on 74 crystals, 83 quadrupole couplings of various elements lay typically 10% from the measured ones, and within 25% four times in five, though small ones can be far off."}, "notes": ["The gradients are for atoms at rest. Vzz is the tensor's principal value of largest size. A coupling is the size of eQVzz/h, for the isotope's tabulated quadrupole moment Q (Stone, IAEA, INDC(NDS)-0833, 2021, and for Bi arXiv:2503.19488). The gradients are calculated with harder PAW data than usual, which can change the gradients at elements other than Bi by about a tenth.", "Spin–orbit coupling is left out, which can move the gradients at and beside Bi. In our tests it moved some heavy elements' by next to nothing, and Bi's in Bi₂Se₃ by over half.", "The remaining notes are on the crystal's structure and ground state.", "Without spin–orbit coupling, the gap in r²SCAN of a compound of Pb, Bi or Po can be far wider than the real one, as it is in PbTe and Bi₂Te₃.", "With spin–orbit coupling a gap in r²SCAN is usually too narrow, so it needn't be nearer the real one than the gap without."], "values": {"sites": {"Na": {"Vzz_1e21_V_per_m2": 0.51, "asymmetry": 0.0, "isotope": "23Na", "quadrupole_coupling_size_MHz": 1.29, "highest_NQR_line_MHz": 0.643}, "Bi": {"Vzz_1e21_V_per_m2": 7.29, "asymmetry": 0.0, "Vzz_axis": "along c", "isotope": "209Bi", "quadrupole_coupling_size_MHz": 74.3, "highest_NQR_line_MHz": 12.4}, "Pd": {"Vzz_1e21_V_per_m2": null}, "F": {"Vzz_1e21_V_per_m2": 12.7, "asymmetry": 0.46}}}, "structure": {"cell": {"a": 5.578, "c": 10.611}, "sites": [["Na", "2a", 0, 0, 0], ["Bi", "2b", 0, 0, 0.5], ["Pd", "4d", 0, 0.5, 0.25], ["F", "16k", 0.1718, 0.3196, 0.6158]], "relaxed_in": "r²SCAN", "starting_structure": "a calculated one, made by putting other elements into a structure from the Materials Project or the Crystallography Open Database and relaxing it with the learned potential PET-OMat"}, "ground_state": {"method": "r²SCAN", "program": "dft", "energy_above_hull_meV_per_atom": 16, "magnetic_order": "none"}, "notes_on_the_results": {"notes": ["In 10²¹ V/m², Vzz comes out as −34.1 (asymmetry 0.06) at Pd. That isn't given as a value, since it's what is left of large parts that cancel, on which our codes have disagreed.", "By Löwdin's projections, Bi's p orbital along the axis of Vzz holds 0.40 electrons, and the two across it 0.41 each on average. These counts move charge from anions to cations, so they compare only between sites with like neighbours, and to about 0.03 electron. In our tests an imbalance of under 0.2 electron followed the gradient poorly."]}, "run_times": {"this_property": ["r²SCAN single point with electric field gradients (12 atoms, 245 k-points, 800 eV cutoff): 51 s on 4 vCPUs (Intel Xeon).", "r²SCAN single point (12 atoms, 245 k-points): 28 s on 4 vCPUs (Intel Xeon).", "Together these used 5.3 vCPU-minutes."]}}